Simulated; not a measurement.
{"formula": "KNa3Np2S6", "space_group": "C2/m", "property": "magnetic ground state among collinear orders", "method": {"name": "r²SCAN", "program": "dft", "known_error": "On compounds of Ce, Yb and the actinides in our tests, it told rightly whether a magnet has a net moment or is an antiferromagnet in 29 of 41, and gave moments to 30 of 43 that have no magnetic order."}, "notes": ["The moments are spins alone, and a site's is that within a sphere whose radius is about 0.4 of its atom's shortest bond.", "A label such as S1 counts that element's sites, in the structure's order.", "The values with spin–orbit coupling rest on a further run, with no atom moved and the spins started along c. All the others leave it out. A small change in an actinide's spin doesn't show that the coupling matters little.", "A partly filled 5f shell has several states in r²SCAN, and a calculation can end in one that is up to 0.1 eV per atom above the lowest, with another gap and another ranking of the magnetic orders.", "The moments on neptunium are the spins alone, without the orbital moment, which opposes the spin and is usually as large or larger. The real moments on neptunium, and their order, may be quite different, or they may vanish.", "The fillings of the 5f orbitals in these states weren't compared, so some of the difference between them may not be a coupling of the spins.", "r²SCAN puts the filled 5f levels of neptunium too high and the empty ones too low, so the real gap may be much wider than r²SCAN's.", "With spin–orbit coupling a gap in r²SCAN is usually too narrow, so it needn't be nearer the real one than the gap without."], "caution": "Some of these results are doubtful; see the notes after them.", "structure": {"cell": {"a": 17.531, "b": 4.083, "c": 8.362, "beta": 101.61}, "sites": [["K", "2a", 0, 0, 0], ["Na", "2c", 0, 0, 0.5], ["Na", "4i", 0.3424, 0, 0.1652], ["Np", "4i", 0.3352, 0, 0.6686], ["S", "4i", 0.1743, 0, 0.5645], ["S", "4i", 0.1776, 0, 0.1213], ["S", "4i", 0.4838, 0, 0.7223]], "relaxed_in": "r²SCAN", "starting_structure": "a calculated one from the Alexandria database"}, "values": {"magnetic_order": "antiferromagnetic", "kind_of_order_is_decided_in_this_method": true, "net_moment_μB_per_formula_unit": 0.0, "site_moments_μB": {"Np": [2.87, -2.87], "S1": [0.03, -0.03], "S3": [0.06, -0.06]}, "with_spin_orbit": {"sizes_of_spin_moments_μB": {"Np": 2.7}}, "without_it_on_the_same_k_points": {"sizes_of_spin_moments_μB": {"Np": 2.87}}, "list_of_orders": [{"order": "the ground state's order (spins opposed in all of the Np–Np pairs at 4.08 Å, half at 4.16 Å, none at 6.95 Å, half at 7.11 Å and none at 7.14 Å)", "energy_meV_per_magnetic_atom": -114}, {"order": "spins opposed in all of the Np–Np pairs at 4.08 Å, half at 4.16 Å, all at 6.95 Å, half at 7.11 Å and all at 7.14 Å", "energy_meV_per_magnetic_atom": -114}, {"order": "spins opposed in all of the Np–Np pairs at 4.08 Å, half at 4.16 Å, none at 6.95 Å, half at 7.11 Å and all at 7.14 Å", "energy_meV_per_magnetic_atom": -114}, {"order": "spins opposed in all of the Np–Np pairs at 4.08 Å, half at 4.16 Å, all at 6.95 Å, half at 7.11 Å and none at 7.14 Å", "energy_meV_per_magnetic_atom": -113}, {"order": "parallel spins", "energy_meV_per_magnetic_atom": 0}]}, "ground_state": {"method": "r²SCAN", "program": "dft", "energy_above_hull_meV_per_atom": 72}, "notes_on_the_results": {"notes": ["By their coarse meshes of k-points, the list's energies can be several meV off.", "Spins are opposed in all of the Np–Np pairs at 4.08 Å and in half at 4.20 Å. The spins form (110) layers 1.3 to 2.7 Å apart, two up and two down.", "This is the lowest state found from 13 collinear starts. The list's distances and energies, per Np, are from rougher runs with fewer k-points, on the structure relaxed from parallel spins. With the two compared states relaxed and with the full k-points, this state lies 118 meV per Np below parallel spins. The list leaves out further states, from −13.7 up."]}}